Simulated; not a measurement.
{"formula": "Ba2YbCu3O7", "space_group": "Pmmm", "property": "plasma frequency and Fermi velocity", "method": {"name": "r²SCAN", "program": "The DFT code and BoltzTraP2 26.3.1", "known_error": "In our tests on 28 metals, its plasma frequencies missed the measured ones by 13% in the median and were mostly too high, most of all in the magnets Fe and FeSn, at 1.7 and 2.6 times the measured."}, "notes": ["BoltzTraP2 interpolated the bands from 294 irreducible k-points. The sums over the Fermi surface are at 300 K, without spin–orbit coupling. The plasma frequency is Drude's, unscreened. All electrons are taken to have one mean free path λ, which isn't calculated. Correlations that make electrons heavier are left out.", "These are the figures of the magnetic order that is given, and can change much with that order.", "The remaining notes are on the crystal's structure and ground state.", "r²SCAN binds trivalent Yb too weakly, by about 0.6 eV for each Yb atom beyond its usual error, and divalent YbCl₂ by 0.4, in our tests against measurement. It also puts Yb's filled 4f levels too high, which narrows the gap of a compound of divalent Yb or closes it. r²SCAN binds monovalent Cu in oxides too weakly against divalent Cu and the metal, by about 0.1 eV for each Cu atom in our test against measurement. So it makes Cu₂O unstable against CuO and Cu, though the real one is stable.", "r²SCAN can give a metal moments that are too large, or that the real one lacks, and can choose the wrong order."], "caution": "The crystal's structure or ground state is in some doubt; see the notes after the results.", "structure": {"cell": {"a": 3.801, "b": 3.858, "c": 11.616}, "sites": [["Ba", "2q", 0, 0, 0.3173], ["Yb", "1a", 0, 0, 0], ["Cu", "1h", 0.5, 0.5, 0.5], ["Cu", "2t", 0.5, 0.5, 0.1427], ["O", "1d", 0.5, 0, 0.5], ["O", "2r", 0, 0.5, 0.1197], ["O", "2s", 0.5, 0, 0.12], ["O", "2t", 0.5, 0.5, 0.3406]], "relaxed_in": "r²SCAN", "starting_structure": "a calculated one from the Open Quantum Materials Database"}, "values": {"plasma_frequency_eV": 2.19, "rms_fermi_velocity_1e5_m_per_s": 3.47, "resistivity_times_mean_free_path_1e-16_ohm_m2": 37.5, "lowest_plasma_frequency_eV": 0.41, "highest_plasma_frequency_eV": 3.28, "resistivity_times_mean_free_path_along_best_axis_1e-16_ohm_m2": 17.7, "resistivity_times_mean_free_path_along_worst_axis_1e-16_ohm_m2": 785}, "ground_state": {"method": "r²SCAN", "program": "dft", "energy_above_hull_meV_per_atom": 9, "magnetic_order": "antiferromagnetic"}, "notes_on_the_results": {"notes": ["The plasma frequency is 3.28 eV along b, 1.84 along a and 0.41 along c, with a root mean square of 2.19. On their own k-mesh, these sums have 0.20 states per eV and atom at the Fermi level.", "The resistivity times λ is 17.7 × 10⁻¹⁶ Ω m² along b, 44.9 along a and 785 along c, with a harmonic mean of 37.5.", "The remaining notes are on the crystal's structure and ground state.", "With an open 4f shell on Yb, the crystal may really have a gap: in our tests r²SCAN left none in NaYbS₂, to which HSE06 gave 2.2 eV.", "Spin–orbit coupling takes the ground state's density of states at the Fermi level from 0.20 to 0.13 per eV per atom."]}, "run_times": {"this_property": ["r²SCAN single point with band energies, 8 runs (26 atoms, 300 k-points, spin-polarised): from 4.3 min (bands at 50 k-points) to 9.5 min (bands at 160 k-points) on 16 vCPUs (AMD EPYC), summing to 49 min.", "BoltzTraP2, band interpolation and Boltzmann transport, 3 runs (26 atoms, 20 bands): from 6 s (50 irreducible k-points) to 6 s (294 irreducible k-points) on 4 vCPUs, summing to 18 s.", "Together these used 13 vCPU-hours."]}}